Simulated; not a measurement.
{"formula": "Nd3Te4", "space_group": "I-43d", "property": "relaxed structure and ground state", "method": {"name": "vdW-DF3-opt2", "program": "VASP 6.6.1", "in_general": "The crystal is relaxed with density functional theory in VASP, a plane-wave PAW code, using vdW-DF3-opt2, a nonlocal van der Waals functional, with spin. DFT starts from a learned potential's guess (PET-MAD or PET-OMat) where that lies near the starting structure, and from the starting structure too where the guess goes far. A few collinear magnetic orders are tried wherever a moment survives, and the relaxation keeps the starting symmetry unless such an order lowers it. All this is at 0 K, for perfectly ordered crystals, without zero-point energy, spin–orbit coupling or a Hubbard U. VASP gives the energies, forces and stresses, and our own optimiser moves the atoms and the cell, with the stress corrected for the finite cutoff.", "caveats": ["Holding 4f in the core can leave false steps in formation energy against La and Lu, which keep it in the valence. We haven't measured them in vdW-DF3-opt2. A frozen 4f shell overstates the lanthanides' contraction. In our r²SCAN tests against measured cells, insulators' volumes were typically 2% too large with Pr or Nd and 1 to 2% too small with Dy to Tm, against 0.5% too large with Y, La or Lu.", "Our PAW files hold the 4f electrons of Nd in the core, as those of a trivalent ion, so its 4f moments and levels are left out unless a method treats that shell by name."]}, "notes": ["Nd is calculated as trivalent, with its 4f electrons held in the core, so their moment and levels are left out.", "Holding 4f in the core can leave false steps in formation energy against La and Lu, which keep it in the valence. We haven't measured them in vdW-DF3-opt2. A frozen 4f shell overstates the lanthanides' contraction. In our r²SCAN tests against measured cells, insulators' volumes were typically 2% too large with Pr or Nd and 1 to 2% too small with Dy to Tm, against 0.5% too large with Y, La or Lu."], "structure": {"cell": {"a": 9.461}, "sites": [["Nd", "12a", 0.375, 0, 0.25], ["Te", "16c", 0.0751, 0.0751, 0.0751]], "relaxed_in": "vdW-DF3-opt2", "starting_structure": "a measured one from the Crystallography Open Database", "before_relaxation": {"space_group": "I-43d", "cell": {"a": 9.43}, "sites": [["Nd", "12a", 0.375, 0, 0.25], ["Te", "16c", 0.083, 0.083, 0.083]]}}, "values": {"volume_Å3_per_atom": 30.25, "density_g_per_cm3": 7.4, "formation_energy_eV_per_atom": -1.473, "band_gap_eV": 0.0, "magnetic_order_without_4f_moments": "none"}, "measured": ["Measured at an unlisted temperature: a = 9.430 Å (Inorganic Materials (USSR) 2, 1506, 1966; COD 1539507). The relaxed volume is 1.0% larger. In the measured cell, the relaxed fractional coordinates put every atom within 0.13 Å of its measured place."], "notes_on_the_results": {"notes": ["Relaxed Nd₃Te₄: space group I-43d, 14 atoms in the primitive cell, 30.25 Å³ per atom, 7.40 g/cm³", "Neighbours: Nd has 8 Te (4 at 3.19 and 4 at 3.36 Å). Te has 6 Nd (3 at 3.19 and 3 at 3.36 Å).", "Formation energy: −1.473 eV per atom, from double hcp Nd (space group P6_3/mmc) and trigonal Te (space group P3_121).", "Magnetism: no moments. No lower state came from starting with parallel spins. Nd's 4f moment is left out, since its 4f electrons are held in the core.", "Band gap (vdW-DF3-opt2): none, so it is a metal. The density of states at the Fermi level, averaged over about 0.1 eV, is 0.72 per eV per atom."]}, "run_times": {"this_calculation": ["VASP, vdW-DF3-opt2 single point, 4 runs (14 atoms): from 34 s (4×4×4 k-mesh, light settings) to 76 s (4×4×4 k-mesh, spin-polarised, light settings) on 16 vCPUs, summing to 3.7 min.", "The learned potential PET-OMat, finite-difference Hessian to precondition DFT's relaxation (14 atoms): 7 s on 4 vCPUs (Intel Xeon).", "VASP, vdW-DF3-opt2 relaxation (14 atoms, 4×4×4 k-mesh, 3 steps): 2.9 min on 16 vCPUs (Intel Xeon).", "VASP, vdW-DF3-opt2 single point with band energies (14 atoms, 5×5×5 k-mesh, bands at 32 k-points): 2.0 min on 16 vCPUs (Intel Xeon).", "Together these used 2.3 vCPU-hours."]}}